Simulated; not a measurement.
{"formula": "La2PoO2", "space_group": "I4/mmm", "property": "electric field gradients and quadrupole couplings", "method": {"name": "r²SCAN", "program": "dft", "known_error": "In our tests on 74 crystals, 83 quadrupole couplings of various elements lay typically 10% from the measured ones, and within 25% four times in five, though small ones can be far off."}, "notes": ["The gradients are for atoms at rest. Vzz is the tensor's principal value of largest size. A coupling is the size of eQVzz/h, for the isotope's tabulated quadrupole moment Q (Stone, IAEA, INDC(NDS)-0833, 2021).", "Spin–orbit coupling is left out, which can move the gradients at and beside Po. In our tests it moved some heavy elements' by next to nothing, and Bi's in Bi₂Se₃ by over half.", "We haven't compared a gradient at Po with measurement, so the known error doesn't cover it.", "The remaining notes are on the crystal's structure and ground state.", "Nearly all the compounds of Po from which the hull is built are copies of like elements' compounds, so a missing competing phase is likelier than usual.", "Without spin–orbit coupling, the gap in r²SCAN of a compound of Pb, Bi or Po can be far wider than the real one, as it is in PbTe and Bi₂Te₃.", "With spin–orbit coupling a gap in r²SCAN is usually too narrow, so it needn't be nearer the real one than the gap without."], "structure": {"cell": {"a": 4.171, "c": 13.321}, "sites": [["La", "4e", 0, 0, 0.3384], ["Po", "2a", 0, 0, 0], ["O", "4d", 0, 0.5, 0.25]], "relaxed_in": "r²SCAN", "starting_structure": "a guess, made by putting other elements into another crystal's structure, with its cell estimated from like compounds, by learned potentials and a fit to DFT's volumes"}, "values": {"sites": {"La": {"Vzz_1e21_V_per_m2": 10.3, "asymmetry": 0.0, "Vzz_axis": "along c", "isotope": "139La", "quadrupole_coupling_size_MHz": 51.1, "highest_NQR_line_MHz": 10.9}, "Po": {"Vzz_1e21_V_per_m2": 0.92, "asymmetry": 0.0}, "O": {"Vzz_1e21_V_per_m2": 0.41, "asymmetry": 0.0, "isotope": "17O", "quadrupole_coupling_size_MHz": 0.257, "highest_NQR_line_MHz": 0.077}}}, "ground_state": {"method": "r²SCAN", "program": "dft", "energy_above_hull_meV_per_atom": 0, "magnetic_order": "none"}, "run_times": {"this_property": ["r²SCAN single point with electric field gradients (5 atoms, 400 k-points): 12 s on 4 vCPUs (Intel Xeon)."]}}